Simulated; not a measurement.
{"formula": "FrAmTe2", "space_group": "R-3m", "property": "relaxed structure and formation energy", "method": {"name": "r²SCAN+rVV10", "program": "dft", "known_error": "On compounds of Pa to Cm in our tests, with or without rVV10, it missed over 50 measured formation enthalpies by 0.07 to 0.08 eV per atom and 147 volumes by 2.2% on average."}, "notes": ["DFT took every step of the relaxation. No distortion of lower symmetry was looked for, except any that an order of spins or orbitals brings, so the crystal may be unstable against one.", "The values with spin–orbit coupling rest on a further run, with no atom moved and the spins started along c. All the others leave it out. With Pa to Cm we haven't tested the coupling's effect on the formation energy against measurement, and it can differ much between functionals and between programs.", "The hull is built from a list of measured and predicted phases of these elements, in the same method. Most of those were relaxed by a learned potential and then loosely by DFT, which in a few left the potential's cell as it was.", "The density takes Am's mass number as 243.", "The states at the Fermi level are averaged over about 0.1 eV.", "Nearly all the compounds of Am and Fr from which the hull is built are copies of like elements' compounds, so a missing competing phase is likelier than usual.", "A partly filled 5f shell has several states in r²SCAN, and a calculation can end in one that is up to 0.1 eV per atom above the lowest, with another gap and another ranking of the magnetic orders. In our tests, r²SCAN's volumes for metals with moments on americium ran from 4 to 15% too large. In our tests against measurement, r²SCAN bound trivalent americium too weakly, by about 0.8 eV for each Am atom, and tetravalent by 0.4. So it can make americium divalent where it really isn't.", "The moments on americium are the spins alone, without the orbital moment. In trivalent americium, the usual kind, the orbital moment cancels the spin, so americium may really have no moment.", "Francium and americium have no stable isotopes, so this crystal is radioactive.", "DFT can miss strong correlation in the 5f bands of americium, so the real states at the Fermi level may be quite different.", "r²SCAN+rVV10 can give a metal moments that are too large, or that the real one lacks, and can choose the wrong order."], "caution": "Some of these results are doubtful; see the notes after them.", "values": {"formation_energy_eV_per_atom": -1.397, "energy_above_hull_meV_per_atom": 14, "band_gap_eV": 0.0, "states_at_fermi_level_per_eV_per_atom": 0.76, "unenhanced_sommerfeld_coefficient_mJ_per_K2_per_mol_of_atoms": 1.8, "density_g_per_cm3": 7.16, "volume_Å3_per_atom": 41.82, "magnetic_order": "ferromagnetic", "kind_of_order_is_decided_in_this_method": false, "net_moment_μB_per_formula_unit": 6.0, "formation_energy_with_spin_orbit_eV_per_atom": -1.42, "band_gap_with_spin_orbit_eV": 0.0, "states_at_fermi_level_with_spin_orbit_per_eV_per_atom": 0.81, "dimensions_of_bonding": 3, "is_polar": false, "nearest_neighbours_Å": {"Am–Te": 3.16, "Fr–Te": 3.88}, "neighbours": {"Fr": "6 Te at 3.88 Å", "Am": "6 Te at 3.16 Å [AmTe₆ octahedron, angles 85 to 95°]", "Te": "3 Am at 3.16 Å and 3 Fr at 3.88 Å"}, "lowest_mixture_of_other_formulas": [{"formula": "FrAm2Te3", "space_group": "P6_3/mmc", "share_of_atoms": 0.75, "formation_energy_eV_per_atom": -1.538, "structure_is_by_analogy": true}, {"formula": "Fr2Te2", "space_group": "Pbam", "share_of_atoms": 0.25, "formation_energy_eV_per_atom": -1.03, "structure_is_by_analogy": true}], "energy_above_that_mixture_meV_per_atom": 14}, "structure": {"cell": {"a": 4.652, "c": 26.778}, "sites": [["Fr", "3a", 0, 0, 0], ["Am", "3b", 0, 0, 0.5], ["Te", "6c", 0, 0, 0.2289]], "relaxed_in": "r²SCAN+rVV10", "before_relaxation": {"source": "a guess, made by putting other elements into another crystal's structure, with its cell estimated from like compounds, by learned potentials and a fit to DFT's volumes", "space_group": "R-3m", "cell": {"a": 4.706, "c": 26.724}, "sites": [["Fr", "3a", 0, 0, 0], ["Am", "3b", 0, 0, 0.5], ["Te", "6c", 0, 0, 0.2308]]}}, "notes_on_the_results": {"notes": ["Through its 6 Te, Am shares edges with 6 Am. That count leaves out Fr.", "The formation energy is relative to bcc Fr (a calculated form, as the solid has never been made), double hcp Am (antiferromagnetic in r²SCAN+rVV10, unlike the real metal) and trigonal Te.", "Another structure of this formula, one built by analogy with a form of CsPuTe₂, in space group P6_3/mmc, lies 2 meV per atom below the crystal, which counts as a tie, and has nearly the same volume.", "The relaxed crystal is itself among the listed phases, one built by analogy with a form of CsNdTe₂.", "The magnetic order is undecided, since the lowest states are too close to rank with confidence."]}, "run_times": {"relaxation_and_ground_state": ["r²SCAN+rVV10 single point, 7 runs (4 atoms, spin-polarised): from 34 s (338 k-points, light settings) to 2.3 min (196 k-points, light settings) on 4 vCPUs (Intel Xeon), summing to 8.0 min.", "r²SCAN+rVV10 single point, 7 runs (spin-polarised, light settings): from 17 s (8 atoms, 100 k-points) to 6.7 min (16 atoms, 400 k-points) on 16 vCPUs, summing to 9.2 min.", "r²SCAN+rVV10 relaxation, 4 runs (spin-polarised): from 2.3 min (8 atoms, 675 k-points, 5 steps) to 5.1 min (4 atoms, 1,350 k-points, 7 steps) on 16 vCPUs, summing to 13 min.", "r²SCAN+rVV10 single point with band energies, 2 runs (4 atoms, 1,350 k-points, spin-polarised): 52 s (bands at 8 k-points) and 60 s (bands at 154 k-points) on 16 vCPUs (Intel Xeon).", "r²SCAN+rVV10 single point with density of states (4 atoms, 1,323 k-points, spin-polarised): 46 s on 16 vCPUs (Intel Xeon).", "r²SCAN+rVV10+SOC single point with density of states (4 atoms, 1,323 k-points): 6.7 min on 16 vCPUs (Intel Xeon).", "Together these used 8.9 vCPU-hours."]}}